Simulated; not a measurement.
{"material": "amorphous Sb₁₈As₉S₇₃", "family": "chalcogenide glasses", "design": {"Ge": 0, "As": 9, "Sb": 18, "Si": 0, "Ga": 0, "chalcogens": {"S": 100}}, "nominal_atomic_percent": {"Sb": 18, "As": 9, "S": 73.0}, "method": "Two learned potentials were used, both NEPs fitted to r²SCAN-D3. The second is the first, fitted further with 1,739 structures of Sb with S, Se or Te. The first cooled 16 melts of about 400 atoms from 1400 K at 0.5 K/ps in LAMMPS. The second cooled 16 melts of about 400 atoms from 1400 K at 0.5 K/ps in LAMMPS. The melts were cooled under 0.1 GPa, which was then released. The density and the number density are the first potential's, at 300 K, over the 16 of its glasses that stayed amorphous. The neighbours are the second's, at 300 K, over the 16 of its own that stayed amorphous, and its density is given apart, as that hasn't been compared with measurements. The mean coordination counts an atom's neighbours, which lie within 1.18 times the sum of the covalent radii. The neighbours are counted in the same way. The rest are means over small cells of about 81 atoms, which the second potential quenched faster, at its own density. r²SCAN-D3 in the DFT code relaxed the atoms without spin, with the volume held, and HSE06 was run on the result. A gap lies between a cell's highest filled and lowest empty levels at Γ. The gap without tail states leaves about four orbitals per hundred atoms out of each band. The formation energy is from the elements' crystals, with no correction. The quench is many orders of magnitude faster than any real melt's, and the glass has no hydrogen or pores, so a deposited film may be denser or lighter. This composition may crystallise or unmix when it is really melted. The potentials' structures are approximate, which can leave the gaps a little too narrow, and the second's haven't been compared with measurements. No glass with Sb and without Ge was compared with measurements. In such selenides the first potential has given Sb four Se at 2.72 Å, where measured Ge–Ga–Sb–Se glasses have three at 2.58 Å, so its network, and with it the density, may be an artefact.", "check_against_measurements": {"summary": "This method's density was compared with 44 bulk chalcogenide glasses. It was 5% low on average and 12% low at worst, and a change between any two was off by 4.4% (root mean square). Between like glasses of one series it did no better than keeping the volume of an atom constant. The error follows the composition, for a reason that is unchecked. Ge–As–Se glasses with at most 25% Ge and at least 60% Se were 6 to 10% too light and GeS₂ 12%, while selenides with 33 to 40% Ge were within 2%, glasses with Ga within about 3%, and tellurides 0 to 5% too light. The number density is the same quantity over the known mean mass, so it has the same errors. No deposited film was compared, and nor was any gap, formation energy or coordination number.", "properties": {"density": {"bar": "met", "least_change_taken_as_resolved": "13%"}, "number density": {"bar": "met", "least_change_taken_as_resolved": "13%"}}}, "density_g_per_cm3": {"mean": 3.217, "standard_error": 0.005}, "atoms_per_nm3": {"mean": 37.208, "standard_error": 0.063}, "mean_coordination": {"mean": 2.292, "standard_error": 0.003}, "formation_energy_ev_per_atom": {"mean": -0.074, "standard_error": 0.002}, "r2scan_gap_ev": null, "r2scan_gap_without_tail_states_ev": {"mean": 1.963, "standard_error": 0.057}, "hse06_gap_ev": null, "hse06_gap_without_tail_states_ev": {"mean": 2.537, "standard_error": 0.068}, "each_glass_density_g_per_cm3": [3.224, 3.196, 3.204, 3.237, 3.211, 3.271, 3.178, 3.227, 3.221, 3.197, 3.241, 3.224, 3.215, 3.216, 3.208, 3.2], "neighbours": {"As": {"S": {"number": 3.019, "distance_angstrom": 2.295}}, "Sb": {"Sb": {"number": 0.002, "distance_angstrom": 3.259}, "S": {"number": 3.125, "distance_angstrom": 2.514}}, "S": {"As": {"number": 0.372, "distance_angstrom": 2.295}, "Sb": {"number": 0.771, "distance_angstrom": 2.514}, "S": {"number": 0.854, "distance_angstrom": 2.056}}}, "small_cells": {"asked": 6, "relaxed": 6, "with_hse06": 6, "whose_relaxation_ended_early": 0, "with_crystalline_order": 0}, "second_potentials_density_g_per_cm3": {"mean": 3.173, "standard_error": 0.004}, "notes_on_the_results": {"why_null": "Values of r2scan_gap_ev and hse06_gap_ev that aren't known to be sound are left out."}, "run_times": ["the first learned potential's quench at 0.5 K/ps in LAMMPS, 4 melts to a run, 4 runs (400 atoms): 5,301 to 6,428 s each on 4 vCPUs (AMD EPYC).", "the second learned potential's quench at 0.5 K/ps in LAMMPS, 16 melts to a run: 8,603 s on 16 vCPUs (AMD EPYC).", "the second learned potential's quench of small cells in LAMMPS, 6 cells to a run: 139 s on 8 vCPUs (AMD EPYC).", "r²SCAN-D3 relaxation of the atoms in the DFT code, 6 cells to a run: 548 s on 16 vCPUs (Intel Xeon).", "HSE06 single point, 6 cells to a run: 237 s on 16 vCPUs (Intel Xeon).", "r²SCAN-D3 single point, 6 cells to a run: 95 s on 16 vCPUs (AMD EPYC)."]}